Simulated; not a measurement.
{"formula": "CdMoTeO6", "space_group": "P-42_1m", "property": "piezoelectric response", "method": {"name": "r²SCAN+rVV10, from the Berry phases and stresses of strained cells, the Born charges and the vibrations at Γ, at 0 K, with the response to a field in r²SCAN", "program": "dft", "known_error": "In our tests of r²SCAN on three crystals like wurtzite, d₃₃ was 2 to 20% from the measured one, and a soft crystal's coefficients, or those whose electrons' and atoms' parts largely cancel, can be much further off."}, "notes": ["The coefficients are the independent ones of one domain, in Voigt's notation, with x along a and y in the plane of a and b. e is for a held strain, and d for a free crystal. Both change sign in the inverted crystal.", "The values leave out spin–orbit coupling.", "The remaining notes are on the crystal's structure and ground state.", "In a wide-gap oxide of Ti, V, Nb, Ta, Mo or W, the gap in r²SCAN+rVV10 is typically 0 to 15% below the measured edge of absorption, by our tests."], "structure": {"cell": {"a": 5.261, "c": 8.991}, "sites": [["Cd", "2a", 0, 0, 0], ["Mo", "2c", 0, 0.5, 0.3155], ["Te", "2c", 0, 0.5, 0.7383], ["O", "4e", 0.1821, 0.6821, 0.4321], ["O", "4e", 0.2823, 0.7823, 0.7869], ["O", "4e", 0.306, 0.806, 0.1258]], "relaxed_in": "r²SCAN+rVV10", "starting_structure": "a measured one from the Crystallography Open Database"}, "values": {"largest_longitudinal_e_C_per_m2": 0.64, "largest_longitudinal_d_pC_per_N": 15.4, "largest_shear_d_pC_per_N": 37.1, "size_of_hydrostatic_d_pC_per_N": 0.0, "largest_longitudinal_g_mV_m_per_N": 77.5, "largest_thickness_coupling_k2_percent": 2.1, "largest_shear_thickness_coupling_k2_percent": 8.7, "largest_clamped_film_e31f_C_per_m2": 0.86, "largest_harvesting_figure_GPa": 3.5, "e_C_per_m2": {"e14": -0.7, "e36": -0.26}, "d_pC_per_N": {"d14": -37.1, "d36": -5.9}, "elastic_constants_GPa": {"C11": 123, "C12": 90.1, "C13": 31.4, "C33": 90.2, "C44": 19.0, "C66": 44.6}}, "ground_state": {"method": "r²SCAN+rVV10", "program": "dft", "energy_above_hull_meV_per_atom": 9, "magnetic_order": "none"}, "notes_on_the_results": {"notes": ["The longitudinal e is largest in size along (x, y, z) = (0.58, 0.58, 0.58), at −0.64 C/m². Of that, −0.38 comes from the electrons with the atoms held, and −0.26 from the atoms' shifts, to which the vibration at 178 cm⁻¹ (90% O, by kinetic energy) gives −0.50.", "A plate's most nearly longitudinal thickness vibration has a coupling k² of up to 2.1%, with the plate's normal along (x, y, z) = (0.46, 0.46, 0.75). Along it, the static permittivity with the cell held is 17.6, and the stiffness against stretching is 91 GPa. A shear thickness vibration's k² is up to 8.7%, with the normal along the lattice's [110]. Its motion is along (x, y, z) = (0.00, 0.00, 1.00), with an e of 0.70 C/m² in size and a stiffness at zero field of 19.0 GPa. The static permittivity along that normal is 30.8.", "In a film that its substrate holds in the plane, the transverse coefficient e₃₁,f, which is the charge on its faces for a stretch in the plane, is up to 0.86 C/m² in size, with the film's normal along (x, y, z) = (0.61, 0.61, 0.50). With that normal, e₃₁,f is +0.86 C/m² for a stretch along (x, y, z) = (−0.35, −0.35, 0.87), against +0.40 for one across that. Of the +0.86, +0.53 comes from the electrons with the atoms held, and +0.33 from the atoms' shifts, to which the vibration at 178 cm⁻¹ (90% O, by kinetic energy) gives +0.79. The harvesting figure e₃₁,f²/ε is up to 3.5 GPa, with the normal along (x, y, z) = (0.56, 0.56, 0.62), where e₃₁,f is 0.83 C/m² in size and the film's relative permittivity is 22.5.", "In size, the largest longitudinal d is 15.4 pC/N, along (x, y, z) = (0.58, 0.58, 0.58). The largest voltage coefficient g of a plate with electrodes on its faces, which is d over the free crystal's permittivity, both along its normal, is 77.5 mV m/N, along (x, y, z) = (0.47, 0.47, 0.74). The largest shear coefficient of any cut is 37.1 pC/N in size, with the field along a, and the shear in the plane normal to the field. The crystal isn't polar, so an equal pressure on all sides gives no polarisation."]}, "run_times": {"this_property": ["r²SCAN+rVV10 finite-difference Γ-point phonons with their ground state (18 atoms, 36 k-points): 69 s on 16 vCPUs (AMD EPYC).", "r²SCAN DFPT permittivity and Born charges with their ground state (18 atoms, 36 k-points, further k-points of its own for the field's response): 14 s on 16 vCPUs (Intel Xeon).", "r²SCAN+rVV10 single point with Berry-phase polarisation, 5 runs (18 atoms, 75 k-points): 13 to 23 s each on 4 vCPUs (AMD EPYC), summing to 86 s.", "Together these used 28 vCPU-minutes."]}}